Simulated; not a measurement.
{"material": "Cr(110) on Al-ended Nb₂AlC(0001) (211 MAX structure)", "family": "metal films on conducting carbides and nitrides", "design": {"metal": "Cr(110)", "substrate": "Nb2AlC(0001):Al"}, "interface": "Cr(110) on Al-ended Nb₂AlC(0001) (211 MAX structure)", "metal_structure": "bcc", "model": "A clean film on a clean face, at 0 K. It is strained to a common cell with at least six of its atoms to a layer, and never to a smaller one or a multiple of that, even where the two lattices match, so it usually meets the face at many different sites. The work of adhesion is the work to part them, or twice the metal's surface energy if that is less. The contact angle follows from it by the Young–Dupré equation.", "method": "r²SCAN+rVV10 with PAW at 450 eV, in our DFT code. The learned potential PET-MAD searched for the face's reconstruction and the film's placing, and DFT relaxed the lowest that it found, with the ceramic's lower half held and the film's outer layers rigid. There is no dipole correction. Each material's crystal and surface energy, and an insulator's band edges, were calculated once beforehand, and aren't among this design's timed runs.", "check_against_measurements": {"summary": "The work of adhesion was compared with published wetting, mostly read at second hand (Samsonov 1980, Xiao 1996, Nicholas 1998, Frage 2002, and others). Nearly all is of liquid drops, whose works were divided by 0.78, the median ratio of the liquids' measured tensions to the calculated surface energies. Only six pairs on these crystals were scored, too few for a verdict. Changes between Ag, Cu, Co and Ni on TiN were 0.89 J/m² off, against 1.68 for predicting none. The one change of substrate was 2.7 J/m² off, against a single doubtful angle for Co on ZrN, so the least change is supported only for a change of metal. On TiN and TiC, Ag, Cu, Co and Sn came out 0.5 to 1.2 J/m² too high. Pairs that reacted in the laboratory or were disputed were left out, though some are allowed here, such as Co on TiC. The angle was not scored, and the height is unchecked. Those six are all on the rock salt structure. Two that were found later, Cu on Mo₂C and Ag on Ti₂SnC, were missed by 0.1 and 0.2 J/m². The second was calculated to wet fully, so its value is just twice silver's surface energy. The other structures are unchecked, as are films of Sb, Bi and compounds.", "properties": {"work of adhesion": {"bar": "missed, with an error in a change of 1.30 J/m² where at most 0.45 was allowed, on 4 independent changes where 8 were needed", "least_change_taken_as_resolved": "1.5 J/m²"}}}, "known_limit": "The work to part is the strained film's, while the metal's surface energy is the unstrained one. The contact angle, the cap on the work of adhesion and any interface energy therefore mix the two, and may be biased where the strain changes the film's area by over 5%, as it does in this cell. The size of that bias wasn't calculated.", "warnings": ["This face's ending names its highest atoms, or an ionic crystal's highest cation, which needn't make up its whole outer plane.", "This method makes chromium far too magnetic, with 2.4 to 2.8 μB inside test films and a lattice constant of 2.945 Å in our DFT code, and 2.7 μB and 2.950 Å for the crystal in VASP, against a measured 0.62 μB and 2.884 Å (as quoted by Harris-Lee et al. 2021, arXiv:2103.02532). Held nonmagnetic, in cells of other strains, its surface energy was a quarter higher, and its work to part about 0.1 J/m² higher on three oxides and 1.0 higher on one nitride. So its values needn't be real chromium's.", "The pair was screened for reactions by a potential with no spin, which can miss this metal's."], "work_of_adhesion_J_per_m2": 3.77, "work_to_part_J_per_m2": 3.77, "work_to_part_before_sides_relax_J_per_m2": 4.08, "work_to_part_by_PET_MAD_J_per_m2": 4.17, "given_back_as_sides_relax_J_per_m2": {"film": 0.03, "ceramic": 0.28}, "contact_angle_degrees": 78, "metal_surface_energy_J_per_m2": 3.13, "ceramic_surface_energy_mean_of_both_faces_J_per_m2": 2.66, "first_layer_above_highest_ceramic_atom_angstrom": 2.15, "first_layer_to_nearest_ceramic_atom": {"Cr–Nb": {"least_angstrom": 4.4, "mean_angstrom": 4.58, "film_atoms": 14, "film_atoms_near_the_least": 13, "near_means_within_angstrom": 0.35}, "Cr–C": {"least_angstrom": 5.62, "mean_angstrom": 5.81, "film_atoms": 14, "film_atoms_near_the_least": 14, "near_means_within_angstrom": 0.35}, "Cr–Al": {"least_angstrom": 2.54, "mean_angstrom": 2.66, "film_atoms": 14, "film_atoms_near_the_least": 14, "near_means_within_angstrom": 0.35}}, "in_the_top_angstrom_of_a_cell_of_the_bare_face": "1 Al", "area_angstrom2": 91.5, "film_principal_strains": [0.0659, -0.0004], "angle_as_laid_between_film_shortest_in_plane_bond_and_face_shortest_repeat_degrees": 17.5, "k_mesh": [5, 2, 1], "crystals": ["Nb₂AlC is indexed in P63/mmc, with a = 3.099 Å, c = 13.924 Å, as DFT relaxed it. It started from the Materials Project's entry mp-996162, which PET-MAD relaxed first."], "structure_relaxed_by_PET_MAD": {"cell_angstrom": [[0.0, 5.368, 0.0], [-17.044, -2.684, 0.0], [0.0, 0.0, 30.667]], "elements": ["Nb", "Nb", "Nb", "Nb", "Nb", "Nb", "Nb", "Nb", "Nb", "Nb", "Nb", "C", "C", "C", "C", "C", "C", "C", "C", "C", "C", "C", "Nb", "Nb", "Nb", "Nb", "Nb", "Nb", "Nb", "Nb", "Nb", "Nb", "Nb", "Al", "Al", "Al", "Al", "Al", "Al", "Al", "Al", "Al", "Al", "Al", "Nb", "Nb", "Nb", "Nb", "Nb", "Nb", "Nb", "Nb", "Nb", "Nb", "Nb", "C", "C", "C", "C", "C", "C", "C", "C", "C", "C", "C", "Nb", "Nb", "Nb", "Nb", "Nb", "Nb", "Nb", "Nb", "Nb", "Nb", "Nb", "Al", "Al", "Al", "Al", "Al", "Al", "Al", "Al", "Al", "Al", "Al", "Cr", "Cr", "Cr", "Cr", "Cr", "Cr", "Cr", "Cr", "Cr", "Cr", "Cr", "Cr", "Cr", "Cr", "Cr", "Cr", "Cr", "Cr", "Cr", "Cr", "Cr", "Cr", "Cr", "Cr", "Cr", "Cr", "Cr", "Cr", "Cr", "Cr", "Cr", "Cr", "Cr", "Cr", "Cr", "Cr", "Cr", "Cr", "Cr", "Cr", "Cr", "Cr", "Cr", "Cr", "Cr", "Cr", "Cr", "Cr", "Cr", "Cr", "Cr", "Cr", "Cr", "Cr", "Cr", "Cr"], "positions_angstrom": [[-15.493, 1.791, 5.5], [-12.394, 1.791, 5.5], [-13.944, -0.893, 5.5], [-9.296, 1.791, 5.5], [-10.845, -0.893, 5.5], [-6.196, 1.791, 5.5], [-7.746, -0.893, 5.5], [-3.098, 1.791, 5.5], [-4.647, 4.475, 5.5], [-17.043, -0.893, 5.5], [-1.548, 4.475, 5.5], [-15.494, 0.002, 6.677], [-12.395, 0.002, 6.677], [-13.944, 2.686, 6.677], [-9.296, 0.002, 6.677], [-10.845, 2.686, 6.677], [-6.197, 0.002, 6.677], [-7.746, 2.686, 6.677], [-3.098, 0.002, 6.677], [-4.647, 2.686, 6.677], [-17.043, -2.682, 6.677], [-1.548, 2.686, 6.677], [-13.945, 0.896, 7.939], [-10.846, 0.896, 7.939], [-12.395, -1.787, 7.939], [-7.747, 0.896, 7.939], [-9.296, 3.58, 7.939], [-4.648, 0.896, 7.939], [-6.198, 3.58, 7.939], [-1.549, 0.896, 7.939], [-3.098, 3.58, 7.939], [-15.494, -1.787, 7.939], [-17.044, 0.896, 7.939], [-15.495, 1.789, 10.19], [-12.396, 1.789, 10.19], [-13.945, -0.895, 10.19], [-9.297, 1.789, 10.19], [-10.846, -0.895, 10.19], [-6.198, 1.789, 10.19], [-7.747, -0.895, 10.19], [-3.099, 1.789, 10.19], [-4.648, 4.473, 10.19], [0.0, 1.789, 10.19], [-1.55, 4.473, 10.19], [-13.952, 0.893, 12.418], [-10.838, 0.901, 12.448], [-12.381, -1.78, 12.428], [-7.751, 0.906, 12.461], [-9.292, 3.598, 12.46], [-4.656, 0.88, 12.448], [-6.209, 3.569, 12.447], [-1.543, 0.879, 12.462], [-3.089, 3.565, 12.451], [-15.518, -1.791, 12.43], [-0.015, 3.594, 12.455], [-15.492, 0.028, 13.67], [-12.391, -0.02, 13.667], [-13.939, 2.684, 13.623], [-9.341, 0.014, 13.729], [-10.854, 2.726, 13.687], [-6.194, 0.022, 13.7], [-7.713, 2.685, 13.732], [-3.084, -0.047, 13.686], [-4.658, 2.646, 13.671], [-17.063, 2.661, 13.75], [-1.56, 2.71, 13.703], [-15.449, 1.823, 14.93], [-12.404, 1.768, 14.871], [-13.965, -0.924, 14.868], [-9.307, 1.84, 14.909], [-10.874, -0.894, 15.0], [-6.172, 1.793, 15.013], [-7.751, -0.846, 14.905], [-3.087, 1.726, 14.89], [-4.66, 4.41, 14.885], [-17.039, -0.854, 14.889], [-1.571, 4.453, 15.041], [-13.427, 0.334, 17.224], [-10.852, 1.734, 17.228], [-13.3, -2.382, 17.217], [-7.988, 1.032, 17.224], [-9.013, 3.852, 17.29], [-3.853, 0.123, 17.259], [-6.346, 3.849, 17.22], [-1.453, 1.667, 17.252], [-3.924, 2.82, 17.224], [-15.874, -1.741, 17.224], [-16.47, 0.944, 17.279], [-14.792, 1.913, 19.203], [-12.219, 3.912, 19.314], [-17.225, 5.288, 19.366], [-21.991, 1.582, 19.318], [-19.615, 3.486, 19.374], [-24.45, -0.289, 19.316], [-26.851, 3.082, 19.286], [-14.697, 4.646, 19.275], [-12.296, 1.218, 19.327], [-17.215, 2.72, 19.303], [-22.166, 4.254, 19.233], [-19.548, 0.864, 19.247], [-24.588, 2.244, 19.312], [-26.989, 0.345, 19.414], [-15.941, 3.65, 21.177], [-13.548, 5.591, 21.171], [-18.386, 1.745, 21.156], [-23.27, 3.292, 21.153], [-20.85, -0.162, 21.17], [-25.706, 1.361, 21.212], [-28.165, -0.574, 21.197], [-13.537, 2.908, 21.166], [-28.139, 2.146, 21.174], [-15.947, 0.986, 21.172], [-20.848, 2.522, 21.176], [-18.42, 4.434, 21.197], [-23.252, 0.61, 21.186], [-25.678, 4.046, 21.184], [-14.752, 1.94, 23.085], [-12.318, 3.857, 23.085], [-17.187, 5.39, 23.085], [-22.057, 1.556, 23.085], [-19.622, 3.474, 23.085], [-24.492, -0.36, 23.085], [-26.927, 3.09, 23.085], [-14.752, 4.624, 23.085], [-12.318, 1.173, 23.085], [-17.187, 2.707, 23.085], [-22.057, 4.24, 23.085], [-19.622, 0.79, 23.085], [-24.492, 2.323, 23.085], [-26.927, 0.406, 23.085], [-15.97, 3.665, 25.167], [-13.535, 5.582, 25.167], [-18.405, 1.748, 25.167], [-23.274, 3.282, 25.167], [-20.84, -0.169, 25.167], [-25.709, 1.365, 25.167], [-28.144, -0.552, 25.167], [-13.535, 2.898, 25.167], [-28.144, 2.132, 25.167], [-15.97, 0.982, 25.167], [-20.84, 2.515, 25.167], [-18.405, 4.432, 25.167], [-23.274, 0.598, 25.167], [-25.709, 4.049, 25.167]]}, "structure_relaxed_by_DFT": {"cell_angstrom": [[0.0, 5.368, 0.0], [-17.044, -2.684, 0.0], [0.0, 0.0, 30.667]], "elements": ["Nb", "Nb", "Nb", "Nb", "Nb", "Nb", "Nb", "Nb", "Nb", "Nb", "Nb", "C", "C", "C", "C", "C", "C", "C", "C", "C", "C", "C", "Nb", "Nb", "Nb", "Nb", "Nb", "Nb", "Nb", "Nb", "Nb", "Nb", "Nb", "Al", "Al", "Al", "Al", "Al", "Al", "Al", "Al", "Al", "Al", "Al", "Nb", "Nb", "Nb", "Nb", "Nb", "Nb", "Nb", "Nb", "Nb", "Nb", "Nb", "C", "C", "C", "C", "C", "C", "C", "C", "C", "C", "C", "Nb", "Nb", "Nb", "Nb", "Nb", "Nb", "Nb", "Nb", "Nb", "Nb", "Nb", "Al", "Al", "Al", "Al", "Al", "Al", "Al", "Al", "Al", "Al", "Al", "Cr", "Cr", "Cr", "Cr", "Cr", "Cr", "Cr", "Cr", "Cr", "Cr", "Cr", "Cr", "Cr", "Cr", "Cr", "Cr", "Cr", "Cr", "Cr", "Cr", "Cr", "Cr", "Cr", "Cr", "Cr", "Cr", "Cr", "Cr", "Cr", "Cr", "Cr", "Cr", "Cr", "Cr", "Cr", "Cr", "Cr", "Cr", "Cr", "Cr", "Cr", "Cr", "Cr", "Cr", "Cr", "Cr", "Cr", "Cr", "Cr", "Cr", "Cr", "Cr", "Cr", "Cr", "Cr", "Cr"], "positions_angstrom": [[-15.493, 1.791, 5.5], [-12.394, 1.791, 5.5], [-13.944, -0.893, 5.5], [-9.296, 1.791, 5.5], [-10.845, -0.893, 5.5], [-6.196, 1.791, 5.5], [-7.746, -0.893, 5.5], [-3.098, 1.791, 5.5], [-4.647, 4.475, 5.5], [-17.043, -0.893, 5.5], [-1.548, 4.475, 5.5], [-15.494, 0.002, 6.677], [-12.395, 0.002, 6.677], [-13.944, 2.686, 6.677], [-9.296, 0.002, 6.677], [-10.845, 2.686, 6.677], [-6.197, 0.002, 6.677], [-7.746, 2.686, 6.677], [-3.098, 0.002, 6.677], [-4.647, 2.686, 6.677], [-17.043, -2.682, 6.677], [-1.548, 2.686, 6.677], [-13.945, 0.896, 7.939], [-10.846, 0.896, 7.939], [-12.395, -1.787, 7.939], [-7.747, 0.896, 7.939], [-9.296, 3.58, 7.939], [-4.648, 0.896, 7.939], [-6.198, 3.58, 7.939], [-1.549, 0.896, 7.939], [-3.098, 3.58, 7.939], [-15.494, -1.787, 7.939], [-17.044, 0.896, 7.939], [-15.495, 1.789, 10.19], [-12.396, 1.789, 10.19], [-13.945, -0.895, 10.19], [-9.297, 1.789, 10.19], [-10.846, -0.895, 10.19], [-6.198, 1.789, 10.19], [-7.747, -0.895, 10.19], [-3.099, 1.789, 10.19], [-4.648, 4.473, 10.19], [0.0, 1.789, 10.19], [-1.55, 4.473, 10.19], [-13.942, 0.888, 12.399], [-10.84, 0.905, 12.435], [-12.383, -1.782, 12.415], [-7.75, 0.907, 12.44], [-9.293, 3.595, 12.439], [-4.645, 0.88, 12.422], [-6.202, 3.575, 12.419], [-1.545, 0.889, 12.434], [-3.091, 3.566, 12.423], [-15.509, -1.79, 12.409], [-0.007, 3.593, 12.428], [-15.495, 0.021, 13.645], [-12.397, -0.018, 13.657], [-13.932, 2.684, 13.615], [-9.329, 0.016, 13.71], [-10.85, 2.717, 13.678], [-6.19, 0.014, 13.67], [-7.721, 2.693, 13.704], [-3.083, -0.04, 13.664], [-4.641, 2.656, 13.648], [-17.056, 2.677, 13.713], [-1.554, 2.708, 13.677], [-15.443, 1.824, 14.902], [-12.4, 1.762, 14.87], [-13.976, -0.917, 14.867], [-9.304, 1.84, 14.91], [-10.874, -0.896, 14.978], [-6.157, 1.797, 14.974], [-7.744, -0.849, 14.888], [-3.077, 1.731, 14.884], [-4.664, 4.42, 14.868], [-17.041, -0.849, 14.878], [-1.562, 4.469, 14.996], [-13.481, 0.378, 17.183], [-10.846, 1.675, 17.197], [-13.261, -2.342, 17.157], [-7.912, 0.968, 17.145], [-9.04, 3.807, 17.219], [-3.907, 0.177, 17.206], [-6.369, 3.835, 17.161], [-1.472, 1.647, 17.216], [-3.946, 2.871, 17.163], [-15.868, -1.828, 17.146], [-16.438, 0.857, 17.2], [-14.788, 1.921, 19.253], [-12.267, 3.931, 19.388], [-17.201, 5.269, 19.426], [-22.034, 1.547, 19.368], [-19.67, 3.491, 19.433], [-24.539, -0.353, 19.379], [-26.915, 3.042, 19.336], [-14.728, 4.608, 19.317], [-12.317, 1.255, 19.378], [-17.251, 2.632, 19.327], [-22.121, 4.24, 19.3], [-19.592, 0.796, 19.339], [-24.504, 2.278, 19.376], [-26.959, 0.345, 19.48], [-15.975, 3.624, 21.433], [-13.546, 5.594, 21.433], [-18.414, 1.722, 21.45], [-23.289, 3.268, 21.435], [-20.858, -0.172, 21.445], [-25.714, 1.356, 21.466], [-28.157, -0.565, 21.471], [-13.55, 2.902, 21.433], [-28.148, 2.146, 21.459], [-15.974, 0.958, 21.428], [-20.86, 2.506, 21.45], [-18.417, 4.407, 21.462], [-23.285, 0.583, 21.444], [-25.718, 4.016, 21.46], [-14.762, 1.928, 23.526], [-12.327, 3.845, 23.526], [-17.197, 5.378, 23.526], [-22.066, 1.544, 23.526], [-19.632, 3.461, 23.526], [-24.501, -0.372, 23.526], [-26.936, 3.078, 23.526], [-14.762, 4.612, 23.526], [-12.327, 1.161, 23.526], [-17.196, 2.695, 23.526], [-22.066, 4.228, 23.526], [-19.631, 0.778, 23.526], [-24.501, 2.311, 23.526], [-26.936, 0.394, 23.526], [-15.979, 3.653, 25.608], [-13.544, 5.57, 25.608], [-18.414, 1.736, 25.608], [-23.284, 3.27, 25.608], [-20.849, -0.181, 25.608], [-25.719, 1.353, 25.608], [-28.154, -0.564, 25.608], [-13.544, 2.886, 25.608], [-28.154, 2.12, 25.608], [-15.979, 0.969, 25.608], [-20.849, 2.503, 25.608], [-18.414, 4.42, 25.608], [-23.284, 0.586, 25.608], [-25.719, 4.037, 25.608]]}, "run_times": ["search of a film's placings with PET-MAD (144 atoms): 125 s on 16 vCPUs (AMD EPYC).", "r²SCAN+rVV10 relaxation of a slab in our DFT code (144 atoms): 4,361 s on 60 vCPUs (AMD EPYC).", "r²SCAN+rVV10 relaxation of a slab in our DFT code, 5 runs (56 to 88 atoms): 31 to 872 s each on 16 vCPUs (AMD EPYC, Intel Xeon)."]}